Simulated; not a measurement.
{"title": "A matched pair for the selective deposition of Ru: Ru(PhEt)(Et-chd), with no inhibitor, on Ru(0001) and on fluorinated Al₂O₃", "precursor": "Ru(PhEt)(Et-chd) [(1-ethyl-1,4-cyclohexadiene)(ethylbenzene)ruthenium]", "co-reactant": "H₂ [hydrogen]", "series": ["Selective deposition: each precursor, with no inhibitor, on two surfaces. The first is bare Ru(0001), and the second is amorphous Al₂O₃ with 7.2 F per nm²", "Selective deposition: Ru(PhEt)(Et-chd) [(1-ethyl-1,4-cyclohexadiene)(ethylbenzene)ruthenium], with no inhibitor, on two surfaces. The first is bare Ru(0001), and the second is each member in turn"], "method": "Plane-wave PAW DFT, on periodic slabs. Learned potentials quenched any glass and proposed the poses and paths, and r²SCAN+rVV10 refined the lowest, so it gives the structures, bond lengths and charges. The other functionals' energies are single points on those structures, with hybrids only where the slab has a gap. A lower pose or path may exist, and only a few sorts of first reaction were searched.", "known_errors": "Such calculations failed our test of whether they predict a measured selectivity. A kinetic rule, which we fixed beforehand, turned their energies into a call of growth on one surface, on the other, or with no selectivity. It was right for 22 of 50 published cases (44%), where always saying “no selectivity” is right for 25. Of the 25 selective cases it got 6 and had 3 backwards, and it called 9 of the other 25 selective. Where all the functionals agreed it was right for 19 of 38. On 24 further cases it got 11, as does that same guess. This tests the slabs, the energies and that rule together, and says nothing of any one energy's accuracy. The simpler comparisons of rates that are given here weren't tested themselves, and neither they nor the methods' agreement should be read as a forecast of whether or where a film grows. Each surface is one small, ideal patch, which is taken to stay as it is. A rate is that of the most reactive site that was found, however scarce, so a face with few such sites can seem as reactive as one with many. Steps, grain boundaries, dirt, later reactions, the precursor's decomposition in the gas and the growth of nuclei are left out, so a ratio of first steps' rates isn't a film's selectivity. This method's transition states missed our check against measurements: r²SCAN+rVV10 put 18 of 19, mostly of small molecules on silicon and metals, lower against the gas than experiments do, and was off by 0.38 eV on average (76% of their mean size, or 3.7 decades in a rate at 250 °C), and rev-vdW-DF2 by 0.30 eV (59%). A second check judged r²SCAN+rVV10's mean errors by pass marks that we fixed beforehand. Its measurements are mostly of small molecules, and its desorptions mostly of weakly bound ones, near 200 K. The 55 free-energy barriers to desorption from metals were 22% off, mostly too high, which passes, but is no better than guessing one value for all (rev-vdW-DF2 was 30% off, mostly too low, and misses). Without Au and Ag r²SCAN+rVV10's error is 32%, which would miss. The 31 on bare oxides and graphite were 18% off, which passes (rev-vdW-DF2 was 29% off, and misses). The 20 prefactors of desorption were 1.5 decades off, mostly too high, which only just passes, but is no better than guessing one value for all. The 16 free-energy barriers to a first reaction on metals were 26% off, mostly too low, which misses (rev-vdW-DF2 was 26% off, mostly too low, and misses). The 14 free-energy barriers to a layer's decomposition on metals were 51% off, mostly too high, which misses, and is no better than guessing one value for all (rev-vdW-DF2 was 50% off, and misses). The worst was four times too high, in a perfect layer that left its fragments no free site, and 3 more layers gave no value. The 10 chances that a precursor reacts at a collision were 4.2 decades off, too high in 8, which misses, and is no better than guessing one value for all (rev-vdW-DF2 was 4.0 decades off, too high in 8, and misses). About half of those references are our estimates from the dose that saturates a face, whereas the calculation is for its best site. The 12 chances that H₂ or CH₄ reacts at a collision with a metal were 1.6 decades off, too high in 12, which passes (rev-vdW-DF2 was 1.0 decades off, too high in 10, and passes). The 43 full layers' densities were 27% off, which misses. On metals the outcome was right for 42 of 43 molecules that react on heating, and 18 of 27 that leave whole, which misses. Another 5 of its slowest cases hadn't ended. No rate was checked for a precursor of Mo, Ru or Hf, on a native oxide, or for any precursor on a layer. The fluorinated Al₂O₃ slab isn't in its lowest form. The values here count from the slab as it was prepared, unless they say otherwise.", "definitions": "Energies are electronic ones, in eV, with no zero-point term. A binding energy, a top and a reaction energy count from the surface and the molecule apart, and are negative where they lie lower. A reaction's top is its highest saddle, or what stands in for one, and its products may lie higher still. Its barrier is that top above the whole molecule's bound state, as it's given. No barrier was searched between that state and the gas or a path's start, so the desorption barrier is taken as the binding's size. A reaction's values are those of the site where its path was followed, and its product may lie lower at another. A table of the fastest reaction's rates takes each method's own fastest at each temperature. A star marks what is bound to the surface, and ·H a molecule or ligand that has taken up a hydrogen.", "rates": {"about": "Rates are by transition-state theory, from each named method's energies on r²SCAN+rVV10's structures, with a value for each temperature. The spread is the range of the methods' logarithms. rev-vdW-DF2 and optB88-vdW are close kin, so their agreement shows little. Gases are ideal, with their translation, rigid rotation, symmetry number and spin. Calculated vibrations are r²SCAN+rVV10's harmonic ones, of the whole molecule and of the surface's light atoms that it engages. A small imaginary one counts as real, and any under 50 cm⁻¹ is raised to that. Estimated vibrations come from a rule of ours, which turns a gas's rigid motions into soft vibrations and is fitted to calculated ones, so their prefactors are only typical ones. On 919 calculated states, most of them outside that fit, it misses the free energy's thermal part by 12% on average (about 13-fold in a rate at 280 °C), and by far more with bulky ligands, so it's shifted to match a like calculated state where there is one. Every site is taken to cover 0.2 nm², to match the calculated one, to ignore its neighbours and to trap each molecule that strikes it while it's empty. Desorption follows from that by detailed balance. “At once” marks a constant over kT/h, about 10¹³ s⁻¹, where this theory fails and no spread is given. A reaction's rate is how fast an unreacted site is converted for good, if that were its only reaction. A product can fall back until its by-product leaves, or until a further step uses it up, which is assumed to take a second. Only the time that a site spends unreacted is counted, so a rate can exceed that step's. An H atom that splits off an arriving molecule on a metal is assumed not to return. The rate includes the wait for a molecule, so it can't exceed the collisions, and methods that all reach that limit may still differ on the barrier. Tunnelling, other conformers and a weakly bound molecule's free gliding are left out, so the spread isn't the whole error. These are single steps on an ideal face, and not rates of growth.", "celsius": [150, 250, 350], "pressures_Pa": {"precursor": 10, "co-reactant": 100}}, "surfaces": {"Ru(0001)": {"is": "bare Ru(0001)", "work_function_eV": {"r²SCAN+rVV10": 5.15}}, "fluorinated Al₂O₃": {"is": "amorphous Al₂O₃ with 7.2 F per nm²", "note": "This is one patch of 1.1 nm² of one glass, whose sites differ from each other and from other patches'.", "slab's_band_edges_from_the_vacuum_eV": {"r²SCAN+rVV10": {"highest_filled": -8.38, "lowest_empty": -3.87}, "HSE06-D3(BJ)": {"highest_filled": -9.28, "lowest_empty": -3.71}}}}, "precursor_on_the_clean_surfaces": {"Ru(0001)": {"cell": "1.01 nm², 64 atoms before the gas, 3×3 k-points and 510 eV", "doubts": ["Some of these results are doubtful; see the notes after them."], "whole_molecule": {"held_by": "4 bonds between its Ru and the face's Ru and 4 bonds between its C and the face's Ru", "shortest_distances_Å": {"its Ru to the face's Ru": 2.38, "its C to the face's Ru": 2.14}, "its_most_stretched_bond": "Ru–C, by 91%", "bader_charge_of_the_bound_molecule_e": -0.54, "binding_energy_eV": {"r²SCAN+rVV10": -3.4, "rev-vdW-DF2": -2.82, "optB88-vdW": -2.79, "spread": "0.61 eV (18%)"}, "vibrations": "calculated", "desorption": {"log10_prefactor_per_second_at_250_C": 18.6, "log10_rate_constant_per_second": {"r²SCAN+rVV10": [-23.3, -15.2, -9.8], "rev-vdW-DF2": [-16.3, -9.6, -5.1], "optB88-vdW": [-16.0, -9.3, -4.9], "spread": [7.3, 5.9, 4.9]}}}, "fastest_reaction_by_r²SCAN+rVV10_at_250_C": {"equation": "Ru(PhEt)(Et-chd) → Ru(PhEt)* + Et-chd*", "doubts": ["Some of these results are doubtful; see the notes after them."], "sort": "scission of its Ru–Et-chd bond", "lengths_at_its_top_Å": {"Ru–C, parting": 2.86}, "bader_charge_of_the_gas's_atoms_at_its_end_e": -0.43, "barrier_eV": {"r²SCAN+rVV10": 1.29, "rev-vdW-DF2": 1.16, "optB88-vdW": 0.97, "spread": "0.32 eV (25%)"}, "top_eV": {"r²SCAN+rVV10": -2.11, "rev-vdW-DF2": -1.66, "optB88-vdW": -1.82, "spread": "0.45 eV (21%)"}, "reaction_energy_eV": {"r²SCAN+rVV10": -4.92, "rev-vdW-DF2": -4.2, "optB88-vdW": -4.24, "spread": "0.72 eV (15%)"}, "vibrations": "calculated", "log10_prefactor_per_second_at_250_C": 14.5, "notes_on_the_results": {"doubts": ["Its saddle is that of one stage of the reaction, and wasn't joined to the reactants and the product, so a higher one may lie on the way.", "On its path the molecule comes near its periodic image, so the values include that contact."]}}, "log10_rate_of_the_fastest_reaction_per_site_per_second": {"r²SCAN+rVV10": [-2.0, 1.2, 3.3], "rev-vdW-DF2": [-0.3, 2.5, 3.9], "optB88-vdW": [1.9, 3.9, 4.1], "spread": [3.9, 2.7, 0.8]}, "notes_on_the_results": {"doubts": ["The bound molecule comes within 2.3 Å of its periodic image, so its energy includes that contact.", "The bound molecule has a bond far longer than in the gas (Ru–C, by 91%), so it's only loosely called whole. Its binding, and the barriers that count from it, are those of a molecule that has already opened or partly come apart."]}}, "fluorinated Al₂O₃": {"cell": "1.11 nm², 103 atoms before the gas, 1×1 k-points and 570 eV", "whole_molecule": {"held_by": "1 bond between its C and the face's Al", "shortest_distances_Å": {"its C to the face's Al": 2.07}, "its_most_stretched_bond": "Ru–C, by 5%", "bader_charge_of_the_bound_molecule_e": 0.1, "binding_energy_eV": {"r²SCAN+rVV10": -1.46, "rev-vdW-DF2": -1.3, "optB88-vdW": -1.65, "HSE06-D3(BJ)": -1.57, "ωB97M-V": -1.53, "spread": "0.35 eV (24%)"}, "vibrations": "calculated", "desorption": {"log10_prefactor_per_second_at_250_C": 18.9, "log10_rate_constant_per_second": {"r²SCAN+rVV10": [3.0, 6.0, 8.1], "rev-vdW-DF2": [4.8, 7.5, 9.4], "optB88-vdW": [0.7, 4.2, 6.6], "HSE06-D3(BJ)": [1.7, 5.0, 7.2], "ωB97M-V": [2.1, 5.4, 7.5], "spread": [4.1, 3.3, 2.8]}}}, "fastest_reaction_by_r²SCAN+rVV10_at_250_C": {"equation": "Ru(PhEt)(Et-chd) → Ru(PhEt)* + Et-chd (one of its paths)", "doubts": ["Some of these results are doubtful; see the notes after them."], "sort": "loss of its Et-chd to the gas", "lengths_at_its_top_Å": {"Ru–C, parting": 5.0, "Ru–O, forming": 2.91}, "barrier_eV": {"r²SCAN+rVV10": 2.31, "rev-vdW-DF2": 2.22, "optB88-vdW": 2.06, "HSE06-D3(BJ)": 2.21, "ωB97M-V": 2.15, "spread": "0.25 eV (11%)"}, "top_eV": {"r²SCAN+rVV10": 0.85, "rev-vdW-DF2": 0.92, "optB88-vdW": 0.41, "HSE06-D3(BJ)": 0.65, "ωB97M-V": 0.62, "spread": "0.51 eV (60%)"}, "reaction_energy_with_the_by_product_in_the_gas_eV": {"r²SCAN+rVV10": 1.05, "rev-vdW-DF2": 1.1, "optB88-vdW": 0.79, "HSE06-D3(BJ)": 0.87, "ωB97M-V": 0.76, "spread": "0.34 eV (32%)"}, "desorption_barrier_of_the_by_product_eV": {"r²SCAN+rVV10": 0.49, "rev-vdW-DF2": 0.46, "optB88-vdW": 0.67, "HSE06-D3(BJ)": 0.56, "ωB97M-V": 0.55, "spread": "0.21 eV (43%)"}, "vibrations": "calculated", "log10_prefactor_per_second_at_250_C": 15.6, "notes_on_the_results": {"doubts": ["Another proposed path, which might be lower, came to nothing in DFT.", "One of its bonds parts where no saddle was located, so its saddle is that of another stage.", "Its saddle is very loose, or another motion's.", "On its path the molecule comes near its periodic image, so the values include that contact."]}}, "log10_rate_of_the_fastest_reaction_per_site_per_second": {"r²SCAN+rVV10": [-12.3, -8.9, -7.3], "rev-vdW-DF2": [-12.0, -9.5, -7.9], "optB88-vdW": [-9.3, -4.9, -3.8], "HSE06-D3(BJ)": [-11.1, -6.9, -5.7], "ωB97M-V": [-10.3, -6.6, -5.4], "spread": [3.0, 4.6, 4.1]}, "other_reactions": [{"equation": "Ru(PhEt)(Et-chd) → Ru(PhEt)* + Et-chd (one of its paths)", "doubts": ["Some of these results are doubtful; see the notes after them."], "r²SCAN+rVV10": {"top_eV": 0.99, "reaction_energy_with_the_by_product_in_the_gas_eV": 1.2}, "notes_on_the_results": {"doubts": ["Its saddle is that of one stage of the reaction, and wasn't joined to the reactants and the product, so a higher one may lie on the way."]}}]}}, "co_reactant_on_the_clean_surface": {"Ru(0001)": {"cell": "1.01 nm², 64 atoms before the gas, 3×3 k-points and 510 eV", "doubts": ["Some of these results are doubtful; see the notes after them."], "whole_molecule": {"held_by": "2 bonds between its H and the face's Ru", "shortest_distances_Å": {"its H to the face's Ru": 1.7}, "its_most_stretched_bond": "H–H, by 28%", "bader_charge_of_the_bound_molecule_e": -0.07, "binding_energy_eV": {"r²SCAN+rVV10": -0.68, "rev-vdW-DF2": -0.51, "optB88-vdW": -0.43, "spread": "0.25 eV (37%)"}, "vibrations": "calculated", "desorption": {"log10_prefactor_per_second_at_250_C": 14.7, "log10_rate_constant_per_second": {"r²SCAN+rVV10": [7.1, 8.5, 9.5], "rev-vdW-DF2": [9.1, 10.2, 10.9], "optB88-vdW": [10.1, 11.0, 11.6], "spread": [3.0, 2.5, 2.1]}}}, "fastest_reaction_by_r²SCAN+rVV10_at_250_C": {"equation": "H₂ → H* + H*", "doubts": ["Some of these results are doubtful; see the notes after them."], "sort": "scission of its H–H bond", "lengths_at_its_top_Å": {"H–H, parting": 1.17}, "bader_charge_of_the_gas's_atoms_at_its_end_e": -0.56, "barrier_eV": {"r²SCAN+rVV10": 0.02, "rev-vdW-DF2": 0.03, "optB88-vdW": 0.04, "spread": "0.02 eV"}, "top_eV": {"r²SCAN+rVV10": -0.66, "rev-vdW-DF2": -0.48, "optB88-vdW": -0.38, "spread": "0.28 eV (42%)"}, "reaction_energy_eV": {"r²SCAN+rVV10": -1.38, "rev-vdW-DF2": -1.17, "optB88-vdW": -1.04, "spread": "0.34 eV (25%)"}, "vibrations": "calculated", "notes_on_the_results": {"doubts": ["By r²SCAN+rVV10 at 250 °C its H could return within a second, so its rate holds only if that H is carried off."]}}, "log10_rate_of_the_fastest_reaction_per_site_per_second": {"r²SCAN+rVV10": [6.3, 6.2, 6.2], "rev-vdW-DF2": [6.3, 6.2, 6.2], "optB88-vdW": [6.3, 6.2, 6.2], "spread": [0.0, 0.0, 0.0]}, "notes_on_the_results": {"doubts": ["The bound molecule has a bond far longer than in the gas (H–H, by 28%), so it's only loosely called whole."]}}}, "comparison": {"about": "These are calculated steps on ideal slabs, and no forecast of whether or where a film grows, even where the methods agree. A rule that we built on such steps called 22 of 50 published cases of selective deposition rightly (44%), where always saying “no selectivity” gets 25. What follows comes from the same states as the rates above. The precursor's uptake is how often an empty site gains it for at least a second. Where the bound molecule stays that long, every collision is assumed to count, less any that a calculated saddle before that state turns back. Otherwise it's the collisions times the chance of its likeliest reaction that leaves its central atom there. It has a range where a product can fall back or carry that atom off, or where the whole molecule, if it ignored its neighbours, would fill most sites but leaves within a second, as the further step that uses that state up takes a second or no time. Where r²SCAN+rVV10 has a by-product leave within that second, its calculated exit is the further step, and gives no range.", "log10_of_the_precursor's_uptake_on_Ru(0001)_over_that_on_fluorinated Al₂O₃": {"r²SCAN+rVV10": ["0.0 to 15.2", 13.0, 11.4], "rev-vdW-DF2": [16.1, 13.7, 12.0], "optB88-vdW": ["0.0 to 10.1", 8.8, 7.9], "spread": [16.1, 4.9, 4.1]}, "at_250_C": "By r²SCAN+rVV10, on Ru(0001) the precursor binds by 3.4 eV and stays, and is assumed to be taken up at every collision, which is an upper limit, as any barrier on its way in is left out. On Ru(0001) its bound state already has a bond far longer than in the gas, and so is partly reacted. On fluorinated Al₂O₃ the precursor is taken up by reacting (Ru(PhEt)(Et-chd) → Ru(PhEt)* + Et-chd (one of its paths)), at about 10^-9 s⁻¹. On fluorinated Al₂O₃ part of that reaction's way has no calculated top, so the rate may be too high. On fluorinated Al₂O₃ that reaction may have an easier way than the one that is given, so the rate may be too low. Its calculated uptake is at least tenfold faster on Ru(0001) by all 3 methods."}}